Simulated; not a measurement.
{"material": "amorphous Ge₃₅Te₃₄Se₃₁", "family": "selector and phase-change alloys", "design": {"base": "Ge", "second": "Se", "second_percent": 31, "third": "Te", "third_percent": 34, "fourth": null, "fourth_percent": 0}, "nominal_atomic_percent": {"Ge": 35.0, "Se": 31.0, "Te": 34.0}, "method": "A learned potential (a NEP) cooled 6 melts of about 100 atoms (starting temperature 1200 K) at 0.7 K/ps, under 0.3 GPa, and another, PET-MAD, annealed them. r²SCAN+rVV10 then relaxed each glass's atoms and volume at 0 K. The melts were cooled under a load, which was chosen to bring six trial glasses near their measured densities. So fast a quench leaves more disorder than a real glass has, and the composition may really crystallise or unmix. VASP then calculated the cells in r²SCAN+rVV10 at one k-point, without spin. A cell counts as relaxed if no force is over 0.15 eV/Å. A learned potential proposes how the ions follow a strain or a field, and directions in which it slides are pinned. That can leave one cell's modulus a fifth too high. The moduli are Voigt's averages, an upper bound. Neighbours are counted within 0.4 Å of the sum of their covalent radii but not across four-membered rings, and their means are over the atoms. The mean bond length averages each kind of bond's median. The formation energy is from the elements' crystals and molecules, whose runs had their own cutoff and k-meshes, with no correction. The electrons' responses are plain r²SCAN's. The spectrum is of independent electrons on a finer mesh, with the empty bands raised by HSE06's shift. Tauc's line is fitted where α is 100,000 to 400,000 per cm. The index is at 1550 nm, from that spectrum alone. The index leaves out the defects' absorption, below the Tauc gap or under 0.25 eV in r²SCAN. A nearly gapless cell's index can be a fifth from the others'.", "check_against_measurements": {"summary": "Against measurements on chalcogenide films and glasses, this method's mean error, and its root-mean-square error in a change, were: density 3% low and 4% (32 cases, and 1 with no value); Young's modulus 14% low and 20% (32 cases); index 7% high and 11% (18 cases); dielectric constant κ 4% high and 24% (8 cases, and 2 with no value); Tauc gap 22% low and 29% (27 cases). Over amorphous materials of all sorts, they were 1% high and 2% for 50 bond lengths, and 1% high and 13% for 53 coordination numbers. Between like materials the Tauc gap did no better than predicting no change. There were too few cases to judge dielectric constant κ. No formation energy or thermal conductivity was compared.", "properties": {"density": {"bar": "met", "least_change_taken_as_resolved": "10%"}, "Young's modulus": {"bar": "missed, with an error in a change of 20%, against a bar of 13% and 44% for predicting no change", "least_change_taken_as_resolved": "22%"}, "refractive index": {"bar": "missed, with an error in a change of 11%, against a bar of 3.5% and 22% for predicting no change", "least_change_taken_as_resolved": "13%"}, "mean bond length": {"bar": "missed, with an error in a change of 2.7% among films, against a bar of 2% and 22% for predicting no change", "least_change_taken_as_resolved": "4%"}, "mean coordination number": {"bar": "missed, with an error in a change of 13% (15% among films), against a bar of 10% and 69% for predicting no change", "least_change_taken_as_resolved": "17%"}}, "failed": {"Tauc gap, between like materials": "an error in a change of 29%, against a bar of 9% and 24% for predicting no change"}}, "remarks": ["Tauc's line is fitted to the cells' mean r²SCAN spectrum of independent electrons, raised by that much, where α is 100,000 to 400,000 cm⁻¹."], "density_g_per_cm3": {"mean": 4.969, "standard_error": 0.038, "cells": 6}, "youngs_modulus_gpa": {"mean": 21.885, "standard_error": 1.245, "cells": 6}, "refractive_index": {"mean": 3.691, "standard_error": 0.085, "cells": 4}, "static_dielectric_constant": {"mean": 18.679, "standard_error": 1.183, "cells": 3}, "tauc_gap_ev": {"mean": 0.699, "standard_error": 0.022, "cells": 4}, "mean_coordination": {"mean": 2.73, "standard_error": 0.011, "cells": 6}, "mean_bond_length_angstrom": {"mean": 2.536, "standard_error": 0.003, "cells": 6}, "formation_energy_ev_per_atom": {"mean": -0.06, "standard_error": 0.004, "cells": 6}, "reuss_lower_bound_on_youngs_modulus_gpa": 20.039, "neighbours": {"Ge": {"Ge": {"number": 0.286, "median_distance_angstrom": 2.515}, "Se": {"number": 1.762, "median_distance_angstrom": 2.397}, "Te": {"number": 1.714, "median_distance_angstrom": 2.646}}, "Se": {"Ge": {"number": 1.989, "median_distance_angstrom": 2.397}, "Te": {"number": 0.065, "median_distance_angstrom": 2.577}}, "Te": {"Ge": {"number": 1.765, "median_distance_angstrom": 2.646}, "Se": {"number": 0.059, "median_distance_angstrom": 2.577}, "Te": {"number": 0.461, "median_distance_angstrom": 2.796}}}, "spectrum": {"note": "Near and below the gap it includes the defect states that so fast a quench leaves.", "photon_energy_ev": [0.2, 0.7, 1.2, 1.7, 2.2, 2.7, 3.2, 3.7], "epsilon_2": [0.0, 0.49, 3.955, 6.774, 8.786, 9.376, 9.429, 9.798]}, "notes_on_the_results": {"remarks": ["Cell 1 gave no response to a field. Its ε∞ was very uneven or far too large, as a level in the gap can make it, and is left out.", "HSE06's highest filled and lowest empty levels at Γ, which may be a defect's, lie 0.72, 0.88, 0.77, 0.68 eV apart in the cells. It puts the six levels on each side of the gap 0.37 eV further apart, on average, than r²SCAN does.", "The cells' own indices are 3.755, 3.619, 3.887, 3.496, and those cells' mean density is 4.970 g/cm³.", "These cells' mean spectrum absorbs at the index's wavelength (α is about 10,000 cm⁻¹), so that figure is the real part."]}, "run_times": ["melt and quench on a learned NEP in LAMMPS, and an anneal on PET-MAD-S 1.6, 6 runs (100 atoms): 1,014 to 1,072 s each on 4 vCPUs (AMD EPYC).", "r²SCAN+rVV10 relaxation in VASP, 6 runs (100 atoms): 699 to 2,042 s each on 16 vCPUs (AMD EPYC, Intel Xeon).", "r²SCAN response to a field in VASP, 4 runs (100 atoms): 1,684 to 3,428 s each on 16 vCPUs (AMD EPYC, Intel Xeon).", "r²SCAN+rVV10 force constants in VASP, 4 runs (100 atoms): 414 to 734 s each on 16 vCPUs (AMD EPYC, Intel Xeon).", "r²SCAN+rVV10 elastic constants in VASP, 6 runs (100 atoms): 701 to 1,218 s each on 16 vCPUs (AMD EPYC, Intel Xeon).", "HSE06 levels in VASP, 4 runs (100 atoms): 153 to 242 s each on 16 vCPUs (AMD EPYC, Intel Xeon).", "r²SCAN optical spectrum in VASP, 4 runs (100 atoms): 599 to 816 s each on 16 vCPUs (AMD EPYC)."]}